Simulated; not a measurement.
{"formula": "AgPb4O4Cl", "space_group": "P4/n", "property": "band gap", "method": {"name": "HSE06, without phonons or spin–orbit coupling, but for the values that name the coupling", "program": "dft", "known_error": "In our tests on 80 compounds of Cu or Ag, HSE06 missed the measured gap by 0.35 eV on average, and was usually too narrow."}, "notes": ["HSE06's band edges were sought on its k-mesh, at points where the ground state's bands lie at or near their edges, and where its own levels pointed to a narrower gap. So a place that symmetry doesn't fix is usually taken from those bands, and is only rough.", "The change that spin–orbit coupling makes to the gap is from HSE06 made self-consistent with it.", "In our tests on five halides of Tl or Pb, HSE06's gap with the coupling was 0.4 to 1.0 eV narrower than the measured one.", "Coordinates of k are in the reciprocal axes of the conventional cell."], "structure": {"origin_choice": 2, "cell": {"a": 8.156, "c": 6.251}, "sites": [["Ag", "2c", 0.25, 0.25, 0.0873], ["Pb", "8g", 0.063, 0.603, 0.2357], ["O", "8g", 0.0069, 0.8412, 0.081], ["Cl", "2c", 0.25, 0.25, 0.4943]], "relaxed_in": "r²SCAN+rVV10", "starting_structure": "a measured one from the Crystallography Open Database"}, "values": {"band_gap_eV": 3.02, "gap_type": "indirect", "valence_top_at": "Γ", "conduction_bottom_at": "near k = (0.16, 0.44, 0.5)", "least_direct_gap_eV": 3.42, "least_direct_gap_at": "near k = (0, 0, 0.08)", "band_gap_with_spin_orbit_eV": 2.91, "least_direct_gap_with_spin_orbit_eV": 3.31}, "ground_state": {"method": "r²SCAN+rVV10", "program": "dft", "energy_above_hull_meV_per_atom": 11, "band_gap_eV": 2.49, "band_gap_with_spin_orbit_eV": 2.39, "magnetic_order": "none"}, "run_times": {"this_property": ["HSE06 single point with band energies, 2 runs (20 atoms): 38 s (8 k-points, bands at 2 k-points) and 49 s (36 k-points, bands at 7 k-points) on 16 vCPUs (AMD EPYC).", "HSE06+SOC single point with band energies (20 atoms, 8 k-points, bands at 2 k-points): 2.5 min on 32 vCPUs (AMD EPYC).", "Together these used 1.7 vCPU-hours."]}}